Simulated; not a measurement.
{"formula": "Sr8In2Sn", "space_group": "Immm", "property": "Mössbauer parameters", "of": {"nucleus": "119Sn"}, "method": {"name": "r²SCAN", "program": "dft", "known_error": "In our tests its isomer shifts missed 27 measured ones by 0.12 mm/s on average, and its splittings were typically a quarter off, and too large for tin(II)."}, "notes": ["The parameters are for atoms at rest. Velocities are for the γ ray of 23.87 keV. The splitting has the sign of eQVzz, for the excited level's tabulated quadrupole moment Q of −132 mb (Stone, IAEA, INDC(NDS)-0833, 2021).", "The hyperfine field rests on the calculated magnetic order, leaves out its orbital and dipolar parts, and isn't given as a value. At Sb in Pd₂MnSb it was 15% too large (Phys. Rev. C 13, OSTI 7362589).", "The isomer shift is against CaSnO₃ or SnO₂, from the density at the nucleus by a straight line that is fitted to the measured shifts of 27 sites. How well it ranks similar crystals hasn't been tested.", "Spin–orbit coupling is left out, which can move the gradients at and beside In and Sn. In our tests it moved some heavy elements' by next to nothing, and Bi's in Bi₂Se₃ by over half.", "The gradients are those of the magnetic state, whose order, uneven filling of the orbitals or slight distortion can give a site a gradient or an asymmetry that the structure's symmetry forbids."], "caution": "The crystal's structure or ground state is in some doubt; see the notes after the results.", "structure": {"cell": {"a": 5.651, "b": 9.043, "c": 16.97}, "sites": [["Sr", "4g", 0, 0.3068, 0], ["Sr", "4i", 0, 0, 0.149], ["Sr", "8l", 0, 0.2208, 0.3421], ["In", "4j", 0.5, 0, 0.3107], ["Sn", "2b", 0, 0.5, 0.5]], "relaxed_in": "r²SCAN", "starting_structure": "a calculated one from the Alexandria database"}, "values": {"sites": {"Sn": {"isomer_shift_mm_per_s": 1.83, "quadrupole_splitting_mm_per_s": 0.65, "Vzz_1e21_V_per_m2": -7.74, "asymmetry": 0.19, "Vzz_axis": "along c", "contact_hyperfine_field_T": null}}}, "ground_state": {"method": "r²SCAN", "program": "dft", "energy_above_hull_meV_per_atom": 98, "magnetic_order": "ferromagnetic", "kind_of_order_is_decided_in_this_method": false}, "notes_on_the_results": {"notes": ["At Sn the calculation gives a contact hyperfine field of +4.6 T, counted as positive along the crystal's net spin moment.", "By Löwdin's projections, Sn's valence shell holds 1.37 s and 3.28 p electrons, of which the p orbital along the axis of Vzz holds 1.14 electrons, and the two across it 1.07 each on average. These counts move charge from anions to cations, so they compare only between sites with like neighbours, and to about 0.03 electron. In our tests an imbalance of under 0.2 electron followed the gradient poorly. In a few test crystals an s electron was worth about +3.6 mm/s of shift, and a p electron −0.4.", "The remaining notes are on the crystal's structure and ground state.", "Another structure of this formula, one from Alexandria in space group C2/m, lies 70 meV per atom below the crystal.", "DFT often gives a metal weak moments that the real one lacks, so this one's may not be real."]}, "run_times": {"this_property": ["r²SCAN single point with electric field gradients, 2 runs (11 atoms, spin-polarised): 68 s (243 k-points) and 2.6 min (480 k-points) on 16 vCPUs (Intel Xeon).", "r²SCAN single point (11 atoms, 243 k-points, spin-polarised): 49 s on 16 vCPUs (AMD EPYC).", "Together these used 73 vCPU-minutes."]}}